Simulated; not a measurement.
{"formula": "InIrSe3", "space_group": "C2/m", "property": "band gap", "method": {"name": "HSE06, without phonons or spin–orbit coupling, but for the values that name the coupling", "program": "dft", "known_error": "In our tests on nine compounds of Pd, Pt or Ir without moments, none an oxide, fluoride or chloride, HSE06 missed the measured gap by 0.3 eV on average, either way."}, "notes": ["In our tests on eight semiconductors of Ru or Ir, HSE06's gaps were 0.3 eV wider than measured on average, and r²SCAN's were the nearer in six.", "HSE06's band edges were sought on its k-mesh, at points where the ground state's bands lie at or near their edges, and where its own levels pointed to a narrower gap. So a place that symmetry doesn't fix is usually taken from those bands, and is only rough.", "The change that spin–orbit coupling makes to the gap is from HSE06 made self-consistent with it.", "Coordinates of k are in the reciprocal axes of the conventional cell."], "structure": {"cell": {"a": 6.688, "b": 11.527, "c": 6.547, "beta": 113.22}, "sites": [["In", "4i", 0.137, 0, 0.3041], ["Ir", "4g", 0, 0.331, 0], ["Se", "4i", 0.2828, 0, 0.7694], ["Se", "8j", 0.2136, 0.303, 0.7634]], "relaxed_in": "r²SCAN", "starting_structure": "a calculated one from the Alexandria database"}, "values": {"band_gap_eV": 1.02, "gap_type": "indirect", "valence_top_at": "zone-boundary point k = (0, 1, 0)", "conduction_bottom_at": "near k = (0.39, 0, −0.37)", "least_direct_gap_eV": 1.57, "least_direct_gap_at": "near k = (0.42, 0, −0.43)", "band_gap_with_spin_orbit_eV": 1.05, "least_direct_gap_with_spin_orbit_eV": 1.48}, "ground_state": {"method": "r²SCAN", "program": "dft", "energy_above_hull_meV_per_atom": 39, "band_gap_eV": 0.62, "band_gap_with_spin_orbit_eV": 0.64, "magnetic_order": "none"}, "run_times": {"this_property": ["HSE06 single point with band energies, 2 runs (10 atoms): 15 s (3×3×3 k-mesh, bands at 3 k-points) and 33 s (4×4×4 k-mesh, bands at 5 k-points) on 16 vCPUs (AMD EPYC).", "HSE06 single point (10 atoms, 4×4×4 k-mesh): 22 s on 16 vCPUs (AMD EPYC).", "HSE06+SOC single point with band energies (10 atoms, 3×3×3 k-mesh, bands at 3 k-points): 58 s on 32 vCPUs (AMD EPYC).", "Together these used 50 vCPU-minutes."]}}